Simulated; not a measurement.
{"formula": "LaTiO3", "space_group": "Pnma", "property": "barrier to an ion's migration", "of": {"ion": "O", "charge": -2, "mechanism": "vacancy", "path": "the easiest"}, "method": {"name": "r²SCAN+U (U = 1.4 eV on Ti) in a supercell, on paths from nudged elastic bands in the learned potential PET-OMat", "program": "The DFT code, with UPET 0.3.1 and ASE 3.30 for the paths", "known_error": "For doubly charged ions in magnets we have compared only two barriers with measurements, and r²SCAN+U was within the measured range for Co in CoO, and 0.4 eV above it for Ni in NiO, where half of that came from a saddle that ended in a higher electronic state."}, "notes": ["Those differ slightly, which adds to the error of any difference between the runs, and can by itself fail a check.", "The barrier is the least energy, above the lowest form of one isolated vacancy, at which the hops that were found join into an endless path. The energy to make the vacancy, its binding to other defects, and zero-point motion are left out.", "The supercell has 80 atoms and repeats every 11.2 Å, with the crystal's lattice held. The vacancy is made by removing O²⁻, against a uniform background charge, so no polaron goes with it.", "The potential's own values and the size corrections come from structures that the learned potential PET-OMat relaxed and DFT didn't. The potential was trained on PBE, and has no notion of charge.", "Each energy has its own size correction, for the strain between the defect and its periodic copies, which the potential finds in a cell of 320 atoms. By a sum over point charges, the charge's interaction with its copies makes the barrier too high by about 0.4 eV divided by the static permittivity, which wasn't calculated.", "PET-OMat takes no spins as input, and learned mostly from parallel ones.", "An element's sites are numbered in the order in which the structure lists them.", "Fixed settings of the search for hops, unless a run says otherwise: BFGS relaxes the defect's forms to 0.015 eV/Å or for 150 steps, whichever comes first. A band starts with 5 to 9 images between its ends, and has springs of 1 eV/Å² and the improved tangent. FIRE moves it to 0.3 eV/Å or for 25 steps, and then, with its top image climbing and looser limits for the others, to 0.04 eV/Å or for 80 steps. A band that passes a resting place is split there. A top image that hasn't settled is then moved on its own, by BFGS. A hop is given up if its ends relax to other places, if over 0.12 eV/Å is left on its top image, or if an atom jumps over 2.2 Å between images. In a larger cell BFGS relaxes each form and saddle to 0.01 eV/Å or for 110 steps, with a saddle kept from moving along its band. Any band still running 120 minutes into the search is stopped, and so is any relaxation at 180 minutes.", "Fixed settings of DFT's correction of a hop: it takes up to 10 quasi-Newton steps, which start from the potential's force constants and move no atom over 0.2 Å. They end once the next is predicted to change the energy by under 0.02 eV, or 0.06 after the last that is allowed, and that change is added. A saddle whose first forces reach 0.15 eV/Å (rms) is also tested by a step off it, if any step is left.", "The remaining notes are on the crystal's structure and ground state.", "r²SCAN+U can choose the wrong magnetic order, or give one to a crystal that really has none.", "A U can give moments to a compound with one d electron that really has none, as it does the metal SrVO₃, and VO₂, whose ions really pair."], "caution": "Some of these results are doubtful; see the notes after them.", "values": {"barrier_eV": 1.31, "path_crosses_the_crystal": "along a", "hops_calculated_in_DFT": [{"between": "O2 and O2", "length_Å": 2.86, "direction": "in the ac plane", "saddle_above_the_lowest_form_eV": 1.31}, {"between": "O2 and O1", "length_Å": 2.93, "direction": "along ⟨221⟩", "saddle_above_the_lowest_form_eV": 1.34}, {"between": "O2 and O1", "length_Å": 2.92, "saddle_above_the_lowest_form_eV": 1.38}, {"between": "O2 and O2", "length_Å": 2.94, "saddle_above_the_lowest_form_eV": 1.42}, {"between": "O2 and O1", "length_Å": 2.89, "direction": "along ⟨112⟩", "saddle_above_the_lowest_form_eV": 1.44}, {"between": "O2 and O1", "length_Å": 2.85, "saddle_above_the_lowest_form_eV": 1.47}], "energy_above_the_lowest_form_eV": {"O2": 0.0, "O1": 0.08}, "neighbours_of_the_moving_ion": {"at_the_limiting_saddle": "1 Ti at 1.88 Å and 2 La at 2.30 to 2.46 Å", "nearest_other_atom_there": "O at 2.66 Å", "nearest_Ti_there_had_they_not_moved": "1.84 Å", "nearest_Ti_when_it_is_on_its_lattice_site": "2 at 2.01 to 2.09 Å"}, "size_correction_in_the_barrier_eV": 0.03, "by_the_learned_potential_alone": {"barrier_eV": 1.43, "energies_along_the_limiting_hop_without_size_correction_eV": [0.02, 0.22, 0.69, 1.15, 1.4, 0.63, 0.03], "limiting_hop_bows_by_Å": 0.6}}, "structure": {"cell": {"a": 5.637, "b": 7.963, "c": 5.621}, "sites": [["La", "4c", 0.0517, 0.25, 0.4922], ["Ti", "4a", 0, 0, 0], ["O", "4c", 0.4907, 0.25, 0.585], ["O", "8d", 0.1999, 0.5424, 0.7093]], "relaxed_in": "r²SCAN+U (U = 1.4 eV on Ti)", "starting_structure": "a measured one from the Crystallography Open Database"}, "ground_state": {"method": "r²SCAN+U", "program": "dft", "energy_above_hull_meV_per_atom": 0, "magnetic_order": "antiferromagnetic"}, "notes_on_the_results": {"notes": ["As the potential relaxes it, without DFT, the vacancy is lowest at O1. It is 0.02 eV higher at O2.", "The supercell's net moment is 0.0 μB with the vacancy at rest, and 0.0 at the saddle. Each was started from one pattern of spins, and other states of the spins or orbitals, which weren't searched, could shift the barrier.", "On the potential's vacancy and saddle, r²SCAN+U found forces of 0.46 eV/Å (rms). Relaxing them in r²SCAN+U moved atoms by up to 0.16 Å. That took 4 steps for the vacancy and 3 steps for the saddle.", "Joining hops into one network in all three directions takes 1.38 eV, by a calculation that rests partly on structures which only the potential relaxed.", "In the supercell the potential has 1.40 eV for the saddle that limits its own easiest path, and on the same structures, with no atom moved, a second potential, MACE-MPA-0, has 1.25 eV.", "The search follows a limited number of forms and hops, and can miss a lower path. Of 13 candidate hops, 9 were followed to a saddle.", "The remaining notes are on the crystal's structure and ground state.", "The lowest calculated mixture of competing phases rests on the fitted energy of Ti, with which that metal's compounds are usually off by 0.1 eV for each of its atoms, and seldom by over 0.3. Alloys and other metal-rich compounds of Ti are left out in r²SCAN+U, and one of them might lower the mixture."]}, "run_times": {"this_property": ["The learned potential PET-OMat, relaxations and nudged elastic bands for a vacancy's hops (79 atoms, at least 9 paths, minima and saddles relaxed again with 319 atoms): 6.6 min on 16 vCPUs (AMD EPYC).", "The learned potential PET-OMat, finite-difference Hessian to precondition DFT's steps, 8 runs (79 atoms): 44 to 58 s each on 4 vCPUs, summing to 6.8 min.", "r²SCAN+U single point, with its SCF unconverged (79 atoms, 1 k-point, spin-polarised, charged cell): 12 min on 4 vCPUs (AMD EPYC).", "r²SCAN+U single point (79 atoms, 1 k-point, spin-polarised, charged cell): 6.0 min on 16 vCPUs (AMD EPYC).", "r²SCAN+U single point, 42 runs (79 atoms, 1 k-point, spin-polarised, charged cell): 71 s to 7.2 min each on 4 vCPUs (AMD EPYC), summing to 78 min.", "Together these used 9.8 vCPU-hours."]}}